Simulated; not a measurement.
{"formula": "La3CO2", "space_group": "Immm", "property": "orbital make-up of the electronic states", "method": {"name": "r²SCAN, with Löwdin's projections of the states", "program": "our DFT code", "known_error": "In our tests on 61 crystals, our DFT code and VASP agreed within 0.05 eV on a centre and 1 point on a share nine times in ten, but another choice of orbitals often changes a share by 10 to 60% of itself, and typically moves a centre by 0.1 eV, or by 0.3 for an early metal's d and 0.7 for a metal's p."}, "notes": ["Our DFT code projects the states on free atoms' orbitals, made orthogonal by Löwdin's method, and our own script averages over energy, so counts and shares are approximate.", "A shell's centre is the mean energy of the middle 80% of its filled states, over all its element's atoms, and its marks are the means around their 10% and 90% points. Its count includes its share of the bonds, so a formally empty shell has one too.", "What a shell has below the lowest energy that is counted, as in the 2s bands of N, O and F, is left out, so its count can be short.", "Energies are from the Fermi level, and states are counted down to −12 eV. A shell may have gaps between its marks, so its centre is a mean and needn't be a level. Weight in a distant band can pull a mark far out, and the centre too.", "Densities of states are of both spins, and are converged to about 5%, except beside narrow peaks and in dips. Those at the Fermi level are averaged over about 0.1 eV, so beside a steep edge they take in its tail.", "The rest of the states lies in shells that aren't named, such as most elements' outer s, or in no orbital, as between the atoms. Most metals' empty p shells aren't projected on, so their neighbours' counts and shares take in part of that weight.", "The d shell of La is wide enough to take in part of the neighbours' states, so its weight in the filled states and at the Fermi level can be too high.", "The f shell of La is empty in the free atom, so its count is mixed in from other states, and its weight in the filled states and at the Fermi level depends much on the projection."], "values": {"filled_shells": {"La 5d": {"electrons_per_atom": 1.6, "centre_eV": -2.81, "lower_mark_eV": -6.6, "upper_mark_eV": -0.5}, "La 4f": {"electrons_per_atom": 0.2, "centre_eV": -2.63, "lower_mark_eV": -5.6, "upper_mark_eV": -0.4}, "C 2p": {"electrons_per_atom": 3.1, "centre_eV": -1.57, "lower_mark_eV": -2.3, "upper_mark_eV": -0.9}, "O 2p": {"electrons_per_atom": 4.8, "centre_eV": -4.67, "lower_mark_eV": -5.2, "upper_mark_eV": -4.1}}, "states_at_the_fermi_level_per_eV_per_atom": 0.26, "mean_states_per_eV_per_atom_in_ranges_from_the_fermi_level": {"−1.5 to 0 eV": 0.41, "−0.3 to 0 eV": 0.23, "0 to 0.3 eV": 0.29, "0 to 1.5 eV": 0.44}, "shares_at_the_fermi_level_percent": {"La 5d": 72, "La 4f": 13, "C 2p": 10, "O 2p": 3, "the rest": 2}, "states_at_the_fermi_level_per_eV_per_atom_of_its_element": {"La 5d": 0.37, "La 4f": 0.064, "C 2p": 0.15, "O 2p": 0.026}}, "structure": {"cell": {"a": 3.755, "b": 5.273, "c": 11.154}, "sites": [["La", "2a", 0, 0, 0], ["La", "4i", 0, 0, 0.3343], ["C", "2d", 0.5, 0, 0.5], ["O", "4j", 0.5, 0, 0.1612]], "relaxed_in": "r²SCAN", "starting_structure": "a calculated one from the Alexandria database"}, "ground_state": {"method": "r²SCAN", "program": "our DFT code", "energy_above_hull_meV_per_atom": 0, "magnetic_order": "none"}, "notes_on_the_results": {"notes": ["Within 1.5 eV of the Fermi level the density of states, per eV and atom and averaged over about 0.1 eV, is highest (1.18) at −1.45 eV. It stays above half of that from −1.83 to −1.18 eV, which reaches beyond those 1.5 eV. Within 1.5 eV of the Fermi level it is lowest (0.18) at −0.45 eV."]}, "run_times": {"this_property": ["Our DFT code, r²SCAN single point with density of states (6 atoms, 10×10×10 k-mesh, 18×18×18 k-mesh for the density of states): 25 s on 16 vCPUs (AMD EPYC)."]}}